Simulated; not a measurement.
{"formula": "AgMg2GaS4", "space_group": "I-42m", "property": "point defect", "of": {"defect": "Ag on Mg's site"}, "method": {"name": "HSE06 supercell at one k-point, with the atoms held where r²SCAN left them after a search in PBEsol, and corrected for its size", "program": "VASP 6.6.1, with our DFT code for the band gap and the permittivities, and pydefect 0.10.1 for the correction", "known_error": "This sort of defect wasn't checked systematically, but donors' levels deeper than 0.1 eV were 0.3 eV from measured ones on average, and anion vacancies' 0.5 eV."}, "notes": ["VASP then ran HSE06 on four of the defect's structures and on the perfect cell, with the atoms held. Those are the states that were stable in r²SCAN or might become so, with any other spin that lay lowest in PBEsol but that neither of the two could hold, and the hybrid hasn't tested any other charge. The valence-band top is the perfect cell's highest level, moved by r²SCAN's step from its k-point to the true top, and the gap of 3.3 eV is HSE06's by our DFT code.", "Where Ag has a partly filled d or f shell, its levels are less sure, since its structures and spins come from semilocal functionals, and a hybrid too can misplace such a shell.", "Each charge's spin was chosen at a k-point that splits degenerate levels, and in PBEsol unless another came close there, so a higher one may be the true one. Only the nearest neighbours are listed, so longer bonds may be left out.", "The remaining notes are on the crystal's structure and ground state.", "r²SCAN puts Cu's and Ag's filled d levels too high, so such a compound's gap is typically 0.6 to 1.1 eV too narrow, and can close."], "caution": "Some of these results are doubtful; see the notes after them.", "structure": {"cell": {"a": 5.737, "c": 10.749}, "sites": [["Ag", "2a", 0, 0, 0], ["Mg", "4d", 0, 0.5, 0.25], ["Ga", "2b", 0, 0, 0.5], ["S", "8i", 0.2285, 0.2285, 0.3763]], "relaxed_in": "r²SCAN", "starting_structure": "a calculated one from the Alexandria database"}, "values": {"host_band_gap_eV": 3.27, "stable_charges": [1, 0, -1], "transition_levels": [{"charges": "+1/0", "above_valence_band_eV": 0.14, "below_conduction_band_eV": 3.13}, {"charges": "0/-1", "above_valence_band_eV": 0.82, "below_conduction_band_eV": 2.45}]}, "ground_state": {"method": "r²SCAN", "program": "our DFT code", "energy_above_hull_meV_per_atom": 12, "magnetic_order": "none"}, "notes_on_the_results": {"notes": ["Charges from +3 to −3 were calculated, in a supercell of 48 atoms whose images lie 10.5 Å apart. There, at one mean-value k-point, away from Γ, VASP relaxed 19 defect structures with PBEsol, and then, with r²SCAN, the best at each charge that the defect held. A relaxation stops, often at its first step in the second functional, once it is predicted to gain under 4 meV more in the first or 8 meV in the second, and that gain is counted. One that runs out of steps may have up to 50 meV left. The size correction (after Kumagai and Oba) uses a static permittivity of 7.3.", "As the Fermi level rises through the gap, the defect's charge goes from +1 to 0, then −1. (+1/0) lies 0.14 eV above the valence-band top and 3.13 eV below the conduction-band bottom. (0/−1) lies 0.82 eV above the valence-band top and 2.45 eV below the conduction-band bottom.", "Counting from the valence-band top, the study from r²SCAN's energies, in the same gap, has (+1/0) at 0.45 eV; (0/−1) at 1.14 eV.", "At a charge of −1, it has 4 S at 2.54 Å, where Mg had 4 S at 2.45 Å. At a charge of 0, with one unpaired electron and 69% of the atoms' spin on one Ag and four S, it has 4 S at 2.50 Å, where Mg had 4 S at 2.45 Å. At a charge of +1, with two unpaired electrons and 66% of the atoms' spin on three Ag and four S, it has 4 S at 2.51 Å, where Mg had 4 S at 2.45 Å.", "In r²SCAN another spin lay about as low at a charge of +1. The hybrid may not have been run with that spin, so such a charge may be more stable than it seems here.", "HSE06 often makes so wide a gap too narrow, by a few tenths of an eV or, in the widest, by over 2 eV, so levels may lie further from one edge or both than is given, and one just inside the true gap may be missed."]}, "run_times": {"this_property": ["Our DFT code, r²SCAN single point (8 atoms, 75 k-points): 8 s on 4 vCPUs (Intel Xeon Platinum 8488C).", "Our DFT code, HSE06 single point with band energies (8 atoms, 75 k-points, bands at 1 k-point): 30 s on 16 vCPUs (AMD EPYC).", "Our DFT code, r²SCAN single point with band energies (8 atoms, 5×5×5 k-mesh, bands at 4 k-points): 5 s on 4 vCPUs (Intel Xeon 6975P-C).", "Our DFT code, r²SCAN DFPT Γ-point phonons, permittivity and Born charges with their ground state (8 atoms, 5×5×5 k-mesh, further k-points of its own for the field's response): 43 s on 4 vCPUs (AMD EPYC 9R45).", "pydefect, finite-size charge corrections, 30 runs: 2 to 4 s each on 4 vCPUs, summing to 78 s.", "Its runs, timed or not, include those on the perfect crystal, and the semilocal search for the defect's structures."]}}